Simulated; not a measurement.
{"formula": "Ba3SrZn2", "space_group": "P4mm", "property": "Bader charges", "method": {"name": "r²SCAN+rVV10, with Bader's analysis of the density", "program": "our DFT code", "known_error": "In our tests on over 100 crystals, our DFT code's and VASP's mean charges of an element differed by 0.01 e in the median, and by about 0.3 e at most, in perchlorates, where our DFT code's match a calculation with all the electrons."}, "notes": ["Sites are numbered by element in the order of the structure's list, and are given only where an element's atoms differ by 0.05 e or more.", "A Bader charge is not an oxidation state: in a salt it's usually smaller, and in an alloy it also counts how the atoms share the space.", "Our own script averages the atoms' charges, and gives any maximum of the density on a bond between two like atoms of a non-metal or metalloid to those atoms.", "Electrons between the atoms, as in an electride, count as an atom's unless the density has a maximum there."], "caution": "The crystal's structure or ground state is in some doubt; see the notes after the results.", "values": {"mean_charges_e": {"Ba": 0.75, "Sr": 0.86, "Zn": -1.55}, "charges_of_unlike_sites_e": {"Ba1": 0.79, "Ba2": 0.73, "Ba3": 0.73, "Zn1": -1.64, "Zn2": -1.46}, "mean_basin_volumes_Å3": {"Ba": 41.1, "Sr": 34.7, "Zn": 44.3}}, "structure": {"cell": {"a": 4.066, "c": 14.908}, "sites": [["Ba", "1a", 0, 0, 0], ["Ba", "1a", 0, 0, 0.256], ["Ba", "1b", 0.5, 0.5, 0.5094], ["Sr", "1b", 0.5, 0.5, 0.7606], ["Zn", "1a", 0, 0, 0.6419], ["Zn", "1b", 0.5, 0.5, 0.1293]], "relaxed_in": "r²SCAN+rVV10", "starting_structure": "a calculated one from the Open Quantum Materials Database"}, "ground_state": {"method": "r²SCAN+rVV10", "program": "our DFT code", "energy_above_hull_meV_per_atom": 3, "magnetic_order": "antiferromagnetic", "kind_of_order_is_decided_in_this_method": false}, "notes_on_the_results": {"notes": ["The remaining notes are on the crystal's structure and ground state.", "The magnetic order is undecided, since the lowest states are too close to rank with confidence. Only some starts reach its moments, and DFT often gives such a metal moments that the real one lacks, so this one's may not be real."]}, "run_times": {"this_property": ["Our DFT code, r²SCAN+rVV10 single point with Bader charges (12 atoms, 196 k-points, spin-polarised): 57 s on 16 vCPUs (Intel Xeon)."]}}